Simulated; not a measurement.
{"property": "hyperfine couplings of a paramagnetic defect, as ESR and ENDOR would see them", "host": "3C-SiC", "formula": "SiC", "defect": "an interstitial C", "symbol": "C_i", "charge": 0, "spin_S": "1", "method": "Every coupling is calculated by DFT, and not measured, in the plane-wave PAW program VASP 6.6.1 (a patched build), with the tensors as in Szász, Hornos, Marsman and Gali (Phys. Rev. B 88, 075202). Each is under its method's name: the screened hybrid HSE06; DD-PBE0, an unscreened hybrid with a share of 1/ε∞ = 0.153 of exact exchange (with ε∞ from r²SCAN in our DFT code); the meta-GGA r²SCAN; or the GGA PBEsol. With less exact exchange a trapped carrier tends to spread further. The cell has 216 sites, on r²SCAN's lattice from our DFT code, with the Γ point alone, a cutoff of 400 eV and the PAW files C and Si_GW. The starting structure and the spin came from an earlier search over sites, shapes and spins, in r²SCAN and HSE06 in our DFT code. HSE06 relaxed it at that spin, aiming at forces under 0.05 eV/Å. Each method was then made self-consistent at that one structure and spin, from HSE06's orbitals. The contact term includes VASP's perturbative term for the core's polarisation at C, which VASP finds with a GGA's potential in every method. It leaves out the frozen core's polarisation at Si. The calculation is scalar-relativistic, with no spin–orbit coupling, and so has no g shift and no orbital term. It has no vibrations either. Nuclear spins, moments and abundances are from EasySpin's table, after Stone (IAEA INDC(NDS)-0658 and 0650).", "lab_check": "For nuclei other than transition-metal guests' own, the method passed its check against 73 measured couplings of 45 centres: HSE06's median error in a coupling's size was 7%, with 65 within 30%. DD-PBE0's was 7%, r²SCAN's 10% and PBEsol's 19%. HSE06's median error in 16 measured quadrupole couplings' sizes was 8%, and 58 of 71 centres had the point group of their source's model. Signs weren't checked, and many of the measured values were read from abstracts or from others' tables. Another 8 measured centres have no finished calculation.", "known_error": "In tests in HSE06 on a few centres, the largest coupling of the atom with the most spin changed by up to 7% in a cell twice as large (5 centres, in SiC, AlN, Si₃N₄ and HfO₂), by up to 3% with a higher cutoff and finer grids (9 centres), and by under 1% when relaxed further (10). In the first two of those tests, weaker couplings changed by up to 11% and 6%. All of those were at the Γ point. For five more centres in smaller cells of InGaZnO₄, In₂O₃ and ZnO, three of them at a mean-value point, the higher cutoff and finer grids changed none by over 4%. In narrower gaps the spin reaches further, and the errors are larger: for Se⁺ in Si, in PBEsol, 512 sites on a mesh changed the nearest Si's coupling by about 20%, and a weaker one by over a factor of two. Each PAW file was tested on a few small radicals or free ions, against all-electron X2C in PySCF in the same functional, with the coupling's operator by our own code. Each isotope below has VASP's error in a for the worst test with s-like spin, and for the worst with pure p or d spin, whose a comes from polarisation alone, where there was such a test. Those errors are percentages of the all-electron HSE06 value, and a positive one lies on the side away from zero. With p or d spin, much of r²SCAN's and PBEsol's difference from HSE06 in a is this error in the core's treatment, so b and the atoms' spins compare the functionals more fairly. The field gradients weren't tested in that way. Quadrupole couplings of B, Zn, Ga, Ge and In may be somewhat off. Searching 47 defects again, with three times the random moves, found a state that was over 0.1 eV lower at 5 of their 154 stable charges (3%), all in oxides.", "definitions": "Couplings are for H = S·A·I, with the state's whole spin S, and include the sign of the isotope's magnetic moment. The isotropic part a is the contact term. The axial part b is half of the dipolar principal value of largest size, so an axial tensor has a + 2b along its axis and a − b across it. At g = 2, 28.0 MHz splits a line by 1 mT. Vzz is the electric field gradient's principal value of largest size, and η is |Vxx − Vyy|/|Vzz|. In the methods other than HSE06, b and Vzz are from the principal values whose axes lie nearest to HSE06's. An atom's spin is the net spin, in electrons, of all the space that is nearer to it than to any other atom, so a vacancy's is shared among its neighbours. The parts by angular momentum are those within its PAW sphere, which misses much of a diffuse orbital and can take in some of a neighbour's. Places are in Å from the defect's middle. They and the axes are in the Cartesian frame of the primitive cell below. A small v is a vacancy.", "notes": ["Another state, with Sz = 0, was relaxed too, and in HSE06 lies 0.07 eV above this one. That one has opposed spins, and so is a mixture of spin states, whose own energies usually lie further apart.", "In PBEsol a level is partly filled, or a filled one lies above an empty one, so there the state isn't a gapped ground state at this spin.", "No mesh was run in this host to show the one k-point's error. In most centres in 4H-SiC a mesh moves some shell's coupling by over a tenth in PBEsol, so some here are probably as rough."], "structure_in_HSE06": {"in_words": "One C lies 0.69 Å from a 4-fold site of C, with 1 C at 1.37 Å and 2 Si at 1.78 Å. Of the host's other atoms, these have drawn apart: Si–C from 1.89 to 2.60 Å and Si–C from 1.89 to 2.60 Å.", "atoms_as_element_x_y_z_spin": ["C 0.00 0.01 0.69 0.69", "C 0.00 -0.01 -0.69 0.69", "Si -1.18 1.18 1.31 0.05", "Si 1.18 -1.18 1.31 0.05", "Si 1.17 1.17 -1.31 0.05", "Si -1.18 -1.18 -1.31 0.05"]}, "spin_on_all_atoms_by_element": {"HSE06": {"C": 1.67, "Si": 0.33}, "DD-PBE0": {"C": 1.65, "Si": 0.35}, "r²SCAN": {"C": 1.66, "Si": 0.34}, "PBEsol": {"C": 1.44, "Si": 0.56}}, "isotopes": {"¹³C": {"I": "1/2", "γ/2π_MHz/T": 10.708, "natural_abundance_percent": 1.07, "tests_on_radicals": {"with s-like spin": {"all_electron_a_in_HSE06_MHz": 288, "VASP's_error_percent": {"HSE06": 1, "r²SCAN": 9, "PBEsol": 5}}, "with pure p spin": {"all_electron_a_in_HSE06_MHz": 83.2, "VASP's_error_percent": {"HSE06": 5, "r²SCAN": 40, "PBEsol": 19}}, "VASP's_error_in_b_in_HSE06_percent": 3}}, "²⁹Si": {"I": "1/2", "γ/2π_MHz/T": -8.465, "natural_abundance_percent": 4.6832, "tests_on_radicals": {"with s-like spin": {"all_electron_a_in_HSE06_MHz": -416, "VASP's_error_percent": {"HSE06": 1, "r²SCAN": -5, "PBEsol": 2}}, "with pure p spin": {"all_electron_a_in_HSE06_MHz": -145, "VASP's_error_percent": {"HSE06": 3, "r²SCAN": -15, "PBEsol": 8}}, "VASP's_error_in_b_in_HSE06_percent": -1}}}, "about_the_shells": "No symmetry was imposed on the runs. The approximate point group has those of the crystal's operations that keep the nearby atoms within 0.07 Å (0.2 Å in a flexible network, if its bonds match), and the main spins and their couplings within 15%, in HSE06 or on a mesh if one was run. Spins and tensors are averaged over it, since the supercell and its k-point often have less symmetry than the defect. Where they split like nuclei by more than that, the group found is too low. A shell is the nuclei of one element that lie about as far from the defect's middle and whose principal values match within about 5% of the largest, by symmetry or by chance. Its values are their mean, and its place, neighbours and axis are those of one of them. Only the defect's own atoms, those with the most spin and the most strongly coupled are given, and none that lies nearly as close to the defect's image in the next cell. The values are for one frozen structure, whose spin can be gathered on fewer atoms than ESR finds. A real centre that hops or tunnels between like distortions shows their average, and one on another of the host's sites may differ.", "approximate_point_group": "D2d", "shells": [{"nucleus": "¹³C", "count": 2, "role": "the defect's own and the one with the most spin in HSE06", "place_Å": "0.00 0.01 0.69", "neighbours": "1 C at 1.37 Å and 2 Si at 1.78 Å", "spin_on_each_atom": {"HSE06": 0.69, "DD-PBE0": 0.675, "r²SCAN": 0.689, "PBEsol": 0.543}, "spin_in_its_sphere_in_HSE06": {"s": 0.018, "p": 0.366}, "isotropic_a_MHz": {"DD-PBE0": 15.9, "r²SCAN": 46.3}, "core's_part_of_a_in_HSE06_MHz": -39.6, "axial_b_MHz": {"HSE06": 27.5, "DD-PBE0": 26.8, "r²SCAN": 28.9, "PBEsol": 20.9}, "principal_values_in_HSE06_MHz": [74.1, -14.7, -2.07], "axis_of_b_in_HSE06": "0.71 0.71 0.00"}, {"nucleus": "²⁹Si", "count": 4, "place_Å": "-1.18 -1.18 -1.31", "from_the_nearest_atom_with_the_most_spin_Å": 1.78, "neighbours": "4 C at 1.78 to 1.89 Å", "spin_on_each_atom": {"HSE06": 0.053, "DD-PBE0": 0.055, "r²SCAN": 0.05, "PBEsol": 0.052}, "spin_in_its_sphere_in_HSE06": {"s": 0.01, "p": 0.015, "d": 0.019}, "isotropic_a_MHz": {"DD-PBE0": -49.4, "r²SCAN": -49.5}, "axial_b_MHz": {"HSE06": -4.18, "DD-PBE0": -4.26, "r²SCAN": -4.01, "PBEsol": -3.8}, "principal_values_in_HSE06_MHz": [-56.2, -43.8, -43.4], "axis_of_b_in_HSE06": "0.61 0.61 0.51"}, {"nucleus": "¹³C", "count": 8, "place_Å": "0.00 -2.25 -2.27", "from_the_nearest_atom_with_the_most_spin_Å": 2.75, "neighbours": "4 Si at 1.85 to 1.90 Å", "spin_on_each_atom": {"HSE06": 0.03, "DD-PBE0": 0.031, "r²SCAN": 0.03, "PBEsol": 0.03}, "spin_in_its_sphere_in_HSE06": {"s": 0.004, "p": 0.013}, "isotropic_a_MHz": {"DD-PBE0": 11.4}, "core's_part_of_a_in_HSE06_MHz": -1.16, "axial_b_MHz": {"HSE06": 1.65, "DD-PBE0": 1.66, "r²SCAN": 1.67, "PBEsol": 1.52}, "principal_values_in_HSE06_MHz": [14.9, 9.97, 9.91], "axis_of_b_in_HSE06": "-0.20 0.73 0.66"}, {"nucleus": "²⁹Si", "count": 8, "place_Å": "3.31 1.10 -3.32", "from_the_nearest_atom_with_the_most_spin_Å": 4.37, "neighbours": "4 C at 1.85 to 1.89 Å", "spin_on_each_atom": {"HSE06": 0.01, "DD-PBE0": 0.011, "r²SCAN": 0.011, "PBEsol": 0.012}, "spin_in_its_sphere_in_HSE06": {"s": 0.002, "p": 0.004, "d": 0.001}, "isotropic_a_MHz": {"DD-PBE0": -7.87, "r²SCAN": -8.55}, "axial_b_MHz": {"HSE06": -0.75, "DD-PBE0": -0.78, "r²SCAN": -0.81, "PBEsol": -0.7}, "principal_values_in_HSE06_MHz": [-8.98, -6.76, -6.7], "axis_of_b_in_HSE06": "0.49 0.73 -0.47"}, {"nucleus": "²⁹Si", "count": 4, "place_Å": "-1.10 1.10 -3.30", "from_the_nearest_atom_with_the_most_spin_Å": 3.05, "neighbours": "4 C at 1.88 to 1.90 Å", "spin_on_each_atom": {"HSE06": 0.001, "DD-PBE0": 0.001, "r²SCAN": 0.001, "PBEsol": 0.004}, "spin_in_its_sphere_in_HSE06": {"s": 0.001}, "isotropic_a_MHz": {"HSE06": -4.0, "DD-PBE0": -4.37, "r²SCAN": -4.29}, "axial_b_MHz": {"HSE06": -0.39, "DD-PBE0": -0.39, "r²SCAN": -0.4, "PBEsol": -0.33}, "principal_values_in_HSE06_MHz": [-4.78, -3.64, -3.58], "axis_of_b_in_HSE06": "0.30 -0.30 0.91"}, {"nucleus": "²⁹Si", "count": 8, "place_Å": "-5.46 -1.09 -5.46", "from_the_nearest_atom_with_the_most_spin_Å": 7.33, "neighbours": "4 C at 1.87 to 1.89 Å", "spin_on_each_atom": {"HSE06": 0.002, "DD-PBE0": 0.002, "r²SCAN": 0.002, "PBEsol": 0.004}, "spin_in_its_sphere_in_HSE06": {"s": 0.001}, "isotropic_a_MHz": {"DD-PBE0": -3.92, "r²SCAN": -4.09}, "axial_b_MHz": {"HSE06": -0.07, "DD-PBE0": -0.07, "r²SCAN": -0.09, "PBEsol": -0.1}, "principal_values_in_HSE06_MHz": [-3.66, -3.46, -3.45], "axis_of_b_in_HSE06": "0.32 0.89 0.34"}, {"nucleus": "²⁹Si", "count": 8, "place_Å": "-1.08 -3.26 1.09", "from_the_nearest_atom_with_the_most_spin_Å": 3.46, "neighbours": "4 C at 1.88 to 1.90 Å", "spin_on_each_atom": {"HSE06": 0.001, "DD-PBE0": 0.001, "r²SCAN": 0.001, "PBEsol": 0.004}, "isotropic_a_MHz": {"DD-PBE0": -1.58, "r²SCAN": -1.74}, "axial_b_MHz": {"HSE06": -0.32, "DD-PBE0": -0.31, "r²SCAN": -0.33, "PBEsol": -0.23}, "principal_values_in_HSE06_MHz": [-2.01, -1.11, -1.02], "axis_of_b_in_HSE06": "0.31 0.92 -0.24"}], "zero_field_splitting": {"about": "It's for H = D(Sz² − S(S+1)/3) + E(Sx² − Sy²), and has only the electrons' magnetic dipole interaction, in one spin-polarised determinant. That leaves out spin–orbit coupling, which matters beside heavier atoms, or where two spins share one atom or a diatomic. It isn't corrected for spin contamination, which can change it by tens of per cent. A D or an E under about 150 MHz can be wholly the supercell's, and where E is near D/3, D's sign means little. Unless symmetry makes it zero, a small E beside a large D is rough, and is given only as a bound. It missed its check against 8 measured centres in diamond, SiC and h-BN: HSE06's median error in D's size was 42%, with 6 too large, and PBEsol's was 23%.", "D_MHz": {"HSE06": 2308, "DD-PBE0": 2308, "r²SCAN": 2557, "PBEsol": 1797}, "size_of_E_MHz": {"HSE06": 0, "DD-PBE0": 0, "r²SCAN": 0, "PBEsol": 0}, "axis_in_HSE06": "0.00 0.00 1.00"}, "agreement_between_methods": {"about": "Each is against HSE06. The overlap is 1 − Σ|s − s′|/Σ(|s| + |s′|) over all atoms, and is 1 where their spins are the same. The counts and the mean are over the shells above that have a principal value of 5 MHz or more in HSE06, and the mean is of the changes' sizes, in the principal value whose axis lies nearest to that of HSE06's largest.", "DD-PBE0": {"overlap_of_the_atoms'_spins": 0.98, "shells_with_the_same_sign_of_a": "4 of 4", "same_strongest_shell": true, "mean_change_in_the_largest_principal_value_percent": 4}, "r²SCAN": {"overlap_of_the_atoms'_spins": 0.99, "shells_with_the_same_sign_of_a": "4 of 4", "same_strongest_shell": true, "mean_change_in_the_largest_principal_value_percent": 15}, "PBEsol": {"overlap_of_the_atoms'_spins": 0.85, "shells_with_the_same_sign_of_a": "4 of 4", "same_strongest_shell": true, "mean_change_in_the_largest_principal_value_percent": 13}}, "host_crystal": {"space_group": "F-43m", "primitive_cell_Å": ["2.1783 -2.1783 0.0000", "-2.1783 0.0000 -2.1783", "2.1783 2.1783 0.0000"], "supercell_matrix": [[-3, 0, 3], [-3, 0, -3], [-3, -6, -3]], "nearest_image_Å": 13.1}, "run_times": ["a rough start in PBEsol or PBEsol+U, an HSE06 relaxation, and the couplings in HSE06 and then in the three other methods, in VASP (217 atoms): 8,699 s on 16 vCPUs (AMD EPYC).", "a rough start in PBEsol or PBEsol+U and an HSE06 relaxation of the other state, in VASP (217 atoms): 3,228 s on 16 vCPUs (AMD EPYC)."]}